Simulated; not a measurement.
{"formula": "Rb4AcPa3O12", "space_group": "Im-3m", "property": "magnetic ground state among collinear orders", "method": {"name": "r²SCAN", "program": "dft", "known_error": "On oxides and halides that come out as metals without a U in our tests, it told rightly whether a magnet has a net moment or is an antiferromagnet in 25 of 44, and gave moments to 32 of 38 that have no magnetic order."}, "notes": ["The moments are spins alone, and a site's is that within a sphere whose radius is about 0.4 of its atom's shortest bond.", "A label such as O2 counts that element's sites, in the structure's order.", "The values with spin–orbit coupling rest on a further run, with no atom moved and the spins started along c. All the others leave it out.", "The polarisation is averaged over about 0.1 eV.", "Few compounds of Pa have been made, so a missing competing phase is likelier than usual.", "Without a U, r²SCAN can turn an insulating oxide or halide with moments into a metal.", "r²SCAN can give a metal moments that are too large, or that the real one lacks, and can choose the wrong order."], "caution": "Some of these results are doubtful; see the notes after them.", "structure": {"cell": {"a": 8.932}, "sites": [["Rb", "8c", 0.25, 0.25, 0.25], ["Ac", "2a", 0, 0, 0], ["Pa", "6b", 0, 0.5, 0.5], ["O", "12d", 0.25, 0, 0.5], ["O", "12e", 0.2706, 0, 0]], "relaxed_in": "r²SCAN", "starting_structure": "a calculated one from the Alexandria database"}, "values": {"magnetic_order": "ferromagnetic", "kind_of_order_is_decided_in_this_method": false, "net_moment_μB_per_formula_unit": 0.67, "magnetisation_T": 0.022, "site_moments_μB": {"Ac": 0.03, "O2": 0.08}, "spin_polarisation_at_fermi_level_percent": 7, "with_spin_orbit": {"net_spin_moment_μB_per_formula_unit": 0.0}, "without_it_on_the_same_k_points": {"net_spin_moment_μB_per_formula_unit": 1.32}, "list_of_orders": [{"order": "parallel spins", "energy_meV_per_magnetic_atom": -0.9}, {"order": "no moments", "energy_meV_per_magnetic_atom": 0}]}, "ground_state": {"method": "r²SCAN", "program": "dft", "energy_above_hull_meV_per_atom": 83}, "notes_on_the_results": {"notes": ["By their coarse meshes of k-points, the list's energies can be several meV off.", "The magnetic order is undecided, since the lowest states are too close to rank with confidence. One of them has no moments, and the values are for another.", "This is the lowest state found from eight collinear starts. The list's distances and energies, per magnetic atom, are from rougher runs with fewer k-points, on the structure relaxed from parallel spins. With the full k-points, and relaxed only where that promised a gain, the best other state lies 1.9 meV per magnetic atom higher. The atoms that count as magnetic here are half of the O.", "The ground state's Fermi level lies about 0.4 eV below a gap of about 3.4 eV, with 2 holes between them for every 20 atoms. It isn't a half-metal: the majority spin has a gap of 3.57 eV, but the Fermi level lies 0.24 eV below it.", "Its states at the Fermi level have no value with spin–orbit coupling, since the ground state and the further runs with it and without it don't all have the same net moment, which may or may not be the coupling's doing.", "The moments vanish in a run with spin–orbit coupling, so the magnetic order that is given may exist only without it."]}}